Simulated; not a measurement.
{"formula": "Pd6PtZn", "space_group": "Fm-3m", "property": "relaxed structure and formation energy", "method": {"name": "r²SCAN", "program": "dft", "known_error": "On alloys and other crystals with few anions or none in our tests, it missed measured formation enthalpies by 0.05 eV per atom and volumes by 1.5% on average. Its competing phases and elements may have used one too. Put on one zero, their energies agreed within 0.13 meV per atom in nine of ten, but about one magnetic run in fifty ended in another state."}, "notes": ["A learned potential took the relaxation's first steps, and DFT finished it. No distortion of lower symmetry was looked for, except any that an order of spins or orbitals brings, so the crystal may be unstable against one.", "The values with spin–orbit coupling rest on a further run, with no atom moved. All the others leave it out.", "The hull is built from a list of measured and predicted phases of these elements, in the same method. Most of those were relaxed by a learned potential and then loosely by DFT, which in a few left the potential's cell as it was.", "In our tests the cohesive energies of 22 transition metals missed by 0.4 eV per atom on average, and a compound carries its elements' errors in proportion.", "The states at the Fermi level are averaged over about 0.1 eV.", "The formation energy is relative to fcc Pd (ferromagnetic in r²SCAN, unlike the real metal; the moments lower it by about 10 meV per atom), fcc Pt and hcp Zn.", "Our list of phases has no other structure of this formula, so none was compared."], "values": {"formation_energy_eV_per_atom": -0.2, "energy_above_hull_meV_per_atom": 0, "cohesive_energy_eV_per_atom": 4.17, "band_gap_eV": 0.0, "states_at_fermi_level_per_eV_per_atom": 1.39, "unenhanced_sommerfeld_coefficient_mJ_per_K2_per_mol_of_atoms": 3.28, "density_g_per_cm3": 12.69, "volume_Å3_per_atom": 14.71, "magnetic_order": "none", "formation_energy_with_spin_orbit_eV_per_atom": -0.203, "band_gap_with_spin_orbit_eV": 0.0, "states_at_fermi_level_with_spin_orbit_per_eV_per_atom": 1.29, "dimensions_of_bonding": 3, "is_polar": false, "nearest_neighbours_Å": {"Pd–Pd": 2.75, "Pd–Pt": 2.75, "Pd–Zn": 2.75}, "neighbours": {"Pd": "8 Pd at 2.75 Å, 2 Pt at 2.75 Å and 2 Zn at 2.75 Å [cuboctahedron]", "Pt": "12 Pd at 2.75 Å [cuboctahedron]", "Zn": "12 Pd at 2.75 Å [cuboctahedron]"}, "shortest_distances_of_other_pairs_Å": {"Pt–Zn": 3.89}, "lowest_mixture_of_other_formulas": [{"formula": "Pd3Pt", "space_group": "Cmmm", "share_of_atoms": 0.5, "formation_energy_eV_per_atom": -0.026, "structure_is_by_analogy": true}, {"formula": "Pd2Zn", "space_group": "Pnma", "share_of_atoms": 0.312, "formation_energy_eV_per_atom": -0.48, "structure_is_from": "the Materials Project"}, {"formula": "Pd8Zn", "space_group": "I4/mmm", "share_of_atoms": 0.188, "formation_energy_eV_per_atom": -0.166, "structure_is_from": "OQMD"}], "energy_above_that_mixture_meV_per_atom": -6}, "structure": {"cell": {"a": 7.779}, "sites": [["Pd", "24d", 0, 0.25, 0.25], ["Pt", "4a", 0, 0, 0], ["Zn", "4b", 0.5, 0.5, 0.5]], "relaxed_in": "r²SCAN", "before_relaxation": {"source": "a guess, made by putting other elements into another crystal's structure, and relaxing or resizing it with learned potentials", "space_group": "Fm-3m", "cell": {"a": 7.776}, "sites": [["Pd", "24d", 0, 0.25, 0.25], ["Pt", "4a", 0, 0, 0], ["Zn", "4b", 0.5, 0.5, 0.5]]}}, "notes_on_the_results": {"notes": ["The relaxed crystal is itself among the listed phases, one built by analogy with a form of Pd₆PtCu.", "No lower state came from starting with parallel or opposed spins."]}, "run_times": {"relaxation_and_ground_state": ["The learned potential PET-MAD, first guess at the structure, which DFT may not use (8 atoms): 10 s on 4 vCPUs (AMD EPYC).", "r²SCAN single point, 13 runs (8 atoms): from 6 s (7×7×7 k-mesh, light settings) to 16 s (7×7×7 k-mesh, spin-polarised, light settings) on 4 vCPUs (AMD EPYC), summing to 2.3 min.", "r²SCAN single point, 4 runs (16 atoms, 216 k-points, spin-polarised, light settings): 14 to 31 s each on 16 vCPUs (AMD EPYC), summing to 94 s.", "r²SCAN relaxation (8 atoms, 7×7×7 k-mesh, 4 steps): 10 s on 4 vCPUs (AMD EPYC).", "r²SCAN single point with band energies (8 atoms, 7×7×7 k-mesh, bands at 72 k-points): 12 s on 4 vCPUs (AMD EPYC).", "r²SCAN single point with density of states (8 atoms, 6×6×6 k-mesh, 12×12×12 k-mesh for the density of states): 10 s on 4 vCPUs (AMD EPYC).", "r²SCAN+SOC single point with density of states (8 atoms, 6×6×6 k-mesh, 12×12×12 k-mesh for the density of states): 13 s on 16 vCPUs (AMD EPYC).", "Together these used 41 vCPU-minutes."]}}